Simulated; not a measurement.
{"formula": "Sc2CuGe", "space_group": "P2_1/m", "property": "relaxed structure and formation energy", "method": {"name": "r²SCAN", "program": "dft", "known_error": "On alloys and other crystals with few anions or none in our tests, it missed measured formation enthalpies by 0.05 eV per atom and volumes by 1.5% on average. Its competing phases and elements may have used any of our builds. Put on one zero, their energies agreed within 0.13 meV per atom in nine of ten, but about one magnetic run in fifty ended in another state."}, "notes": ["A learned potential took the relaxation's first steps, and DFT finished it. No distortion of lower symmetry was looked for, except any that an order of spins or orbitals brings, so the crystal may be unstable against one.", "The hull is built from a list of measured and predicted phases of these elements, in the same method. Most of those were relaxed by a learned potential and then loosely by DFT, which in a few left the potential's cell as it was.", "In our tests the cohesive energies of 22 transition metals missed by 0.4 eV per atom on average, and a compound carries its elements' errors in proportion.", "The states at the Fermi level are averaged over about 0.1 eV.", "A label such as Sc1 counts that element's sites, in the structure's order.", "The formation energy is relative to hcp Sc (ferromagnetic in r²SCAN, unlike the real metal; the moments lower that metal by about 40 meV per Sc atom), fcc Cu and diamond Ge.", "Our list of phases has no other structure of this formula, so none was compared."], "caution": "Some of these results are doubtful; see the notes after them.", "values": {"formation_energy_eV_per_atom": -0.621, "energy_above_hull_meV_per_atom": 67, "cohesive_energy_eV_per_atom": 4.58, "band_gap_eV": 0.0, "states_at_fermi_level_per_eV_per_atom": 0.6, "unenhanced_sommerfeld_coefficient_mJ_per_K2_per_mol_of_atoms": 1.42, "density_g_per_cm3": 5.1, "volume_Å3_per_atom": 18.42, "magnetic_order": "ferromagnetic", "kind_of_order_is_decided_in_this_method": true, "net_moment_μB_per_formula_unit": 0.81, "dimensions_of_bonding": 3, "is_polar": false, "nearest_neighbours_Å": {"Cu–Ge": 2.53, "Sc–Cu": 2.74}, "neighbours": {"Sc1": "3 Cu (2 at 2.74 and 1 at 2.93 Å), 4 Ge (2 at 2.81, 1 at 2.84 and 1 at 2.89 Å) and 8 Sc at 3.40 to 3.69 Å", "Sc2": "4 Cu (2 at 2.75, 1 at 2.92 and 1 at 2.93 Å), 3 Ge (2 at 2.82 and 1 at 2.88 Å) and 8 Sc at 3.38 to 3.69 Å", "Cu": "2 Ge at 2.53 Å and 7 Sc at 2.74 to 2.93 Å", "Ge": "2 Cu at 2.53 Å (105° apart) and 7 Sc at 2.81 to 2.89 Å"}, "lowest_mixture_of_other_formulas": [{"formula": "Sc5Ge3", "space_group": "P6_3/mcm", "share_of_atoms": 0.667, "formation_energy_eV_per_atom": -0.919, "structure_is_from": "the Materials Project"}, {"formula": "Sc2Cu7", "space_group": "C2/m", "share_of_atoms": 0.25, "formation_energy_eV_per_atom": -0.219, "structure_is_from": "our own calculations"}, {"formula": "ScCu2", "space_group": "I4/mmm", "share_of_atoms": 0.083, "formation_energy_eV_per_atom": -0.245, "structure_is_from": "the Materials Project"}], "energy_above_that_mixture_meV_per_atom": 67}, "structure": {"cell": {"a": 5.485, "b": 4.001, "c": 7.112, "beta": 109.21}, "sites": [["Sc", "2e", 0.202, 0.25, 0.4149], ["Sc", "2e", 0.2078, 0.25, 0.9355], ["Cu", "2e", 0.6433, 0.25, 0.7836], ["Ge", "2e", 0.6544, 0.25, 0.2908]], "relaxed_in": "r²SCAN", "before_relaxation": {"source": "a calculated one from the Alexandria database", "space_group": "P2_1/m", "cell": {"a": 5.496, "b": 4.045, "c": 7.125, "beta": 109.35}, "sites": [["Sc", "2e", 0.2032, 0.25, 0.4171], ["Sc", "2e", 0.2077, 0.25, 0.9341], ["Cu", "2e", 0.6488, 0.25, 0.7867], ["Ge", "2e", 0.6581, 0.25, 0.29]]}}, "notes_on_the_results": {"notes": ["DFT often gives a metal weak moments that the real one lacks, so this one's may not be real."]}, "run_times": {"relaxation_and_ground_state": ["The learned potential PET-MAD, first guess at the structure, which DFT may not use (8 atoms): 18 s on 4 vCPUs (AMD EPYC).", "r²SCAN single point, 9 runs (8 atoms): from 12 s (240 k-points, light settings) to 72 s (240 k-points, spin-polarised, light settings) on 4 vCPUs (AMD EPYC), summing to 5.1 min.", "r²SCAN single point, 22 runs: from 10 s (8 atoms, 560 k-points) to 72 s (16 atoms, 120 k-points, spin-polarised, light settings) on 16 vCPUs (AMD EPYC), summing to 14 min.", "r²SCAN relaxation, 2 runs (8 atoms, 270 k-points, 6 steps): 9 s and 32 s (spin-polarised) on 16 vCPUs (AMD EPYC).", "r²SCAN single point with band energies (8 atoms, 576 k-points, bands at 420 k-points, spin-polarised): 21 s on 16 vCPUs (AMD EPYC).", "Together these used 4.4 vCPU-hours."]}}